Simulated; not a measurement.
{"material": "amorphous Nb₀.₆Si₀.₄O₁.₉₇N₀.₂₂ on GaN", "family": "amorphous insulators on GaN and silicon carbide", "design": {"channel": "GaN", "host": "Nb", "guest": "Si", "share": 0.4, "nitrogen": 0.1}, "what": "one cell of amorphous Nb₀.₆Si₀.₄O₁.₉₇N₀.₂₂", "formula": "Nb19N7O63Si13", "method": "Quenched from the melt with the learned potential PET-MAD, which also gave the vibrations, and relaxed with its cell in r²SCAN (our DFT code). The gap with vibrations is from one snapshot, so its difference from the gap at rest is noisy. A gap is at Γ. It passes over one filled level for every 20 anions, and up to as many empty ones that are spread over fewer than ten atoms. The optical permittivity is from r²SCAN in VASP.", "check_against_measurements": {"summary": "Barriers for holes were compared with 18 photoemission values from three groups, mostly of simple oxides on GaN. A change of insulator within one group's values was 0.63 eV off, against 1.03 eV for predicting no change, but among the metal oxides alone it was hardly better than predicting no change. Barriers for electrons failed the same check (1.6 eV off, no better than no change), and oxynitrides, the interface's own dipole and the other properties are unchecked.", "properties": {"barrier for holes": {"bar": "missed, with an error in a change of 0.63 eV, where 0.5 was allowed and predicting no change gives 1.03", "least_change_taken_as_resolved": "0.65 eV"}}, "failed": {"barrier for electrons": "an error in a change of 1.63 eV, against a bar of 0.50 and 1.60 for predicting no change"}}, "known_limit": "Against 12 measured cases on GaN and SiC, ten of this method's conduction edges were within about 0.8 eV, as often high as low. MgO's was about 3 eV too low, and that of an oxide of Al and Ti 1.5 eV too high. So a change in the barrier for electrons between insulators was no better than predicting none.", "caveats": ["By our own rule, a cell is partly crystallised if its cations' strongest Bragg peak is over half a perfect crystal's. Glassy ones have 0.15 to 0.4 of it, and some lie between.", "The hybrid's gaps of these glasses can miss those of real films by about 2 eV either way. Silica's is 9.9 eV against a measured 8.9 (Afanas'ev and Stesmans, 2000), and MgO's barriers on GaN are 2.3 eV for holes and 0.1 for electrons, against a measured 1.2 and 2.8 (Supardan and colleagues, 2019)."], "quench_ps": 13.8, "partly_crystallised": false, "gap_ev": {"r2scan": 3.386, "hse06": 4.359, "dielectric_dependent_pbe0": 5.686, "dielectric_dependent_pbe0_with_vibrations": 5.134}, "cations": {"Nb": {"anions_around": 5.105, "median_bond_angstrom": 1.937}, "Si": {"anions_around": 4.0, "median_bond_angstrom": 1.63}}, "largest_force_left_ev_angstrom": 0.045, "structure_from_learned_potential": {"lattice_angstrom": [[11.838, 0.0, 0.0], [0.0, 11.838, 0.0], [0.0, 0.0, 11.838]], "sites_fractional": [["Nb", 0.0461, 0.8666, 0.1282], ["O", 0.0938, 0.1897, 0.733], ["Si", 0.6519, 0.6809, 0.4806], ["O", 0.0323, 0.8225, 0.967], ["Si", 0.2996, 0.1369, 0.9124], ["O", 0.1019, 0.4325, 0.2383], ["O", 0.744, 0.4178, 0.2284], ["Nb", 0.8486, 0.8566, 0.6208], ["O", 0.539, 0.0065, 0.1235], ["O", 0.7351, 0.9289, 0.6968], ["N", 0.9904, 0.012, 0.1164], ["Nb", 0.203, 0.6888, 0.5225], ["O", 0.9878, 0.0329, 0.6618], ["O", 0.8237, 0.3647, 0.4421], ["O", 0.6733, 0.1769, 0.2077], ["Nb", 0.5972, 0.8613, 0.7926], ["Si", 0.3168, 0.8278, 0.2119], ["Si", 0.4176, 0.5226, 0.0622], ["Nb", 0.1794, 0.0955, 0.3968], ["Nb", 0.8604, 0.1029, 0.1475], ["O", 0.0557, 0.4072, 0.8096], ["O", 0.3963, 0.8747, 0.3114], ["O", 0.4315, 0.4186, 0.975], ["O", 0.4526, 0.2089, 0.4565], ["O", 0.883, 0.1968, 0.2689], ["O", 0.8861, 0.1878, 0.8006], ["O", 0.4359, 0.1519, 0.9313], ["O", 0.2965, 0.5061, 0.1246], ["O", 0.9322, 0.2386, 0.5842], ["Nb", 0.9032, 0.5007, 0.7994], ["O", 0.4604, 0.9616, 0.5092], ["O", 0.0909, 0.6727, 0.1378], ["Si", 0.4403, 0.8454, 0.4408], ["Nb", 0.1404, 0.399, 0.3825], ["O", 0.1114, 0.239, 0.3926], ["O", 0.2821, 0.0975, 0.7799], ["O", 0.7585, 0.7445, 0.5476], ["Nb", 0.0885, 0.7571, 0.8319], ["Nb", 0.5591, 0.1746, 0.8019], ["O", 0.5874, 0.0164, 0.3421], ["Nb", 0.4549, 0.9867, 0.9901], ["O", 0.6896, 0.6184, 0.3629], ["N", 0.5351, 0.7683, 0.6881], ["Nb", 0.5512, 0.0983, 0.4873], ["O", 0.0277, 0.4282, 0.4926], ["O", 0.8531, 0.3878, 0.9015], ["N", 0.3029, 0.4502, 0.7832], ["O", 0.5267, 0.526, 0.1452], ["Si", 0.915, 0.3681, 0.5408], ["Si", 0.3626, 0.7608, 0.9605], ["O", 0.0692, 0.9877, 0.361], ["O", 0.4143, 0.6401, 0.9925], ["N", 0.68, 0.2418, 0.8587], ["O", 0.2368, 0.7421, 0.9057], ["O", 0.5768, 0.1202, 0.649], ["Si", 0.0037, 0.8694, 0.3879], ["O", 0.69, 0.1774, 0.444], ["O", 0.5531, 0.7686, 0.4418], ["O", 0.9489, 0.7991, 0.7228], ["Si", 0.3101, 0.4417, 0.6383], ["Nb", 0.4463, 0.3902, 0.4294], ["O", 0.8869, 0.4418, 0.6526], ["N", 0.4487, 0.8541, 0.8944], ["O", 0.9052, 0.904, 0.476], ["O", 0.5788, 0.0201, 0.8778], ["O", 0.2914, 0.0286, 0.9955], ["O", 0.9646, 0.8239, 0.2638], ["O", 0.6705, 0.7455, 0.8572], ["Si", 0.4371, 0.4272, 0.8382], ["O", 0.4637, 0.303, 0.7848], ["Nb", 0.6176, 0.627, 0.7304], ["Nb", 0.7391, 0.2802, 0.3303], ["O", 0.1684, 0.5752, 0.3812], ["Nb", 0.1823, 0.3329, 0.7892], ["N", 0.526, 0.5281, 0.7968], ["Nb", 0.1601, 0.0358, 0.6931], ["O", 0.2238, 0.2491, 0.9242], ["O", 0.3724, 0.8364, 0.0844], ["O", 0.4708, 0.5318, 0.3705], ["Si", 0.9617, 0.1646, 0.6929], ["O", 0.4336, 0.4086, 0.5873], ["O", 0.7527, 0.9859, 0.1799], ["Si", 0.8141, 0.2547, 0.8973], ["O", 0.089, 0.7806, 0.4477], ["O", 0.1542, 0.7093, 0.6655], ["O", 0.2988, 0.3699, 0.3715], ["N", 0.5873, 0.357, 0.3521], ["O", 0.3314, 0.7769, 0.4973], ["O", 0.1929, 0.8853, 0.188], ["O", 0.298, 0.6971, 0.2415], ["Nb", 0.6176, 0.5016, 0.2763], ["O", 0.0104, 0.6184, 0.8421], ["O", 0.218, 0.0351, 0.5479], ["Nb", 0.1856, 0.5845, 0.2128], ["O", 0.2707, 0.5472, 0.5645], ["O", 0.2865, 0.0918, 0.3005], ["O", 0.8434, 0.1936, 0.0167], ["O", 0.6203, 0.5831, 0.5711], ["O", 0.1483, 0.9039, 0.7662], ["O", 0.2179, 0.3383, 0.6244], ["Si", 0.6318, 0.0452, 0.2185], ["O", 0.7768, 0.5819, 0.7796]]}, "structure_after_r2scan": {"lattice_angstrom": [[11.931, -0.159, -0.245], [-0.159, 12.022, -0.127], [-0.245, -0.127, 11.553]], "sites_fractional": [["Nb", 0.0447, 0.8691, 0.1244], ["O", 0.0905, 0.1905, 0.7461], ["Si", 0.6465, 0.6811, 0.4844], ["O", 0.0361, 0.8275, 0.96], ["Si", 0.3068, 0.1427, 0.9194], ["O", 0.0971, 0.4326, 0.2204], ["O", 0.7345, 0.419, 0.2269], ["Nb", 0.8477, 0.8622, 0.622], ["O", 0.5419, 0.9969, 0.1242], ["O", 0.7358, 0.9285, 0.7003], ["N", 0.9922, 0.0125, 0.1223], ["Nb", 0.2027, 0.6851, 0.5171], ["O", 0.9818, 0.0359, 0.6613], ["O", 0.8213, 0.3659, 0.4436], ["O", 0.6668, 0.1737, 0.2067], ["Nb", 0.6001, 0.8576, 0.7961], ["Si", 0.3136, 0.8266, 0.2111], ["Si", 0.4134, 0.5279, 0.0607], ["Nb", 0.1722, 0.0973, 0.3916], ["Nb", 0.8657, 0.1027, 0.15], ["O", 0.0659, 0.4102, 0.8288], ["O", 0.3951, 0.8747, 0.3149], ["O", 0.4379, 0.4216, 0.9795], ["O", 0.4516, 0.2054, 0.4518], ["O", 0.8791, 0.2, 0.273], ["O", 0.8768, 0.193, 0.7912], ["O", 0.443, 0.1531, 0.9402], ["O", 0.2916, 0.5091, 0.1152], ["O", 0.9424, 0.2386, 0.5782], ["Nb", 0.9098, 0.4978, 0.805], ["O", 0.466, 0.9601, 0.5158], ["O", 0.0878, 0.6713, 0.1262], ["Si", 0.4397, 0.8436, 0.4468], ["Nb", 0.1363, 0.3955, 0.3672], ["O", 0.1081, 0.2384, 0.3717], ["O", 0.2823, 0.1066, 0.7823], ["O", 0.754, 0.7473, 0.5535], ["Nb", 0.0902, 0.7588, 0.8235], ["Nb", 0.5593, 0.177, 0.8071], ["O", 0.5953, 0.0119, 0.3468], ["Nb", 0.4542, 0.9854, 0.9875], ["O", 0.6857, 0.6218, 0.3643], ["N", 0.541, 0.762, 0.6878], ["Nb", 0.551, 0.1004, 0.4876], ["O", 0.0304, 0.4241, 0.4816], ["O", 0.8612, 0.3856, 0.9062], ["N", 0.3091, 0.4504, 0.7861], ["O", 0.5207, 0.5398, 0.1515], ["Si", 0.9226, 0.3658, 0.5374], ["Si", 0.3635, 0.7606, 0.9577], ["O", 0.0651, 0.9825, 0.3628], ["O", 0.4108, 0.641, 0.9873], ["N", 0.6802, 0.2434, 0.8721], ["O", 0.2374, 0.7447, 0.8988], ["O", 0.5819, 0.1266, 0.651], ["Si", 0.002, 0.8628, 0.3845], ["O", 0.6853, 0.1843, 0.446], ["O", 0.5475, 0.7644, 0.4449], ["O", 0.9487, 0.8016, 0.7231], ["Si", 0.3035, 0.4407, 0.6384], ["Nb", 0.4427, 0.3845, 0.4273], ["O", 0.9024, 0.439, 0.6543], ["N", 0.4513, 0.8502, 0.8926], ["O", 0.9035, 0.8924, 0.4709], ["O", 0.5718, 0.0197, 0.8735], ["O", 0.2953, 0.0309, 0.9952], ["O", 0.9626, 0.8171, 0.2548], ["O", 0.6791, 0.7479, 0.8636], ["Si", 0.4439, 0.427, 0.8396], ["O", 0.4664, 0.3026, 0.7885], ["Nb", 0.6253, 0.6254, 0.7372], ["Nb", 0.7298, 0.2824, 0.3278], ["O", 0.1657, 0.5742, 0.3736], ["Nb", 0.1864, 0.335, 0.7999], ["N", 0.5348, 0.5265, 0.8012], ["Nb", 0.156, 0.0417, 0.6947], ["O", 0.2362, 0.2537, 0.9361], ["O", 0.3687, 0.8366, 0.083], ["O", 0.4711, 0.5253, 0.377], ["Si", 0.9607, 0.1669, 0.6925], ["O", 0.4228, 0.404, 0.5869], ["O", 0.7564, 0.989, 0.1822], ["Si", 0.8179, 0.2552, 0.8991], ["O", 0.091, 0.7785, 0.4431], ["O", 0.1496, 0.7069, 0.6614], ["O", 0.2932, 0.3697, 0.3646], ["N", 0.5827, 0.3549, 0.3503], ["O", 0.3313, 0.7749, 0.5013], ["O", 0.1924, 0.884, 0.1891], ["O", 0.2937, 0.6976, 0.2391], ["Nb", 0.6137, 0.5007, 0.2792], ["O", 0.0151, 0.6203, 0.8406], ["O", 0.2132, 0.0504, 0.549], ["Nb", 0.1806, 0.5848, 0.2021], ["O", 0.266, 0.5464, 0.5663], ["O", 0.2794, 0.0858, 0.2998], ["O", 0.8538, 0.1903, 0.016], ["O", 0.6207, 0.5814, 0.5726], ["O", 0.1494, 0.908, 0.7589], ["O", 0.2082, 0.3387, 0.6289], ["Si", 0.6368, 0.0413, 0.2215], ["O", 0.7837, 0.5745, 0.7852]]}, "run_times": ["r²SCAN and HSE06 on the channel's crystal in our DFT code (4 atoms): 11 s on 16 vCPUs (Intel Xeon).", "melt, quench and vibrations of the glass with PET-MAD, 6 runs (102 atoms): 2,163 to 2,194 s each on 4 vCPUs (AMD EPYC).", "r²SCAN relaxation of the glass in our DFT code, 6 runs (102 atoms): 288 to 821 s each on 16 vCPUs (Intel Xeon).", "levels of the glass in our DFT code, once with HSE06 and twice with dielectric-dependent PBE0, 6 runs (102 atoms): 334 to 805 s each on 16 vCPUs (Intel Xeon).", "melt and quench of the insulator on the channel with PET-MAD, 10 runs (288 atoms): 973 to 1,496 s each on 16 vCPUs (AMD EPYC, Intel Xeon).", "r²SCAN relaxation of the stack in our DFT code, 10 runs (378 atoms): 355 to 1,874 s each on 16 vCPUs (Intel Xeon)."]}